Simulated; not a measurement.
{"formula": "Na4CeDy3S8", "space_group": "R-3m", "property": "magnetic ground state among collinear orders", "method": {"name": "r²SCAN", "program": "our DFT code", "known_error": "On compounds of Ce, Yb and the actinides in our tests, it told rightly whether a magnet has a net moment or is an antiferromagnet in 29 of 41, and gave moments to 30 of 43 that have no magnetic order. Its competing phases and elements may have used any of our builds. Put on one zero, their energies agreed within 0.13 meV per atom in nine of ten, but about one magnetic run in fifty ended in another state."}, "notes": ["The moments are spins alone, and a site's is that within a sphere whose radius is about 0.4 of its atom's shortest bond.", "Dy is calculated as trivalent, with its 4f electrons held in the core, so their moment and levels are left out. Its PAW file is pslibrary's, regenerated with an added f projector that was set by agreement with VASP.", "r²SCAN leaves the 4f electron of trivalent Ce at the Fermi level, which can make an insulator a metal. A partly filled 4f shell has several states in r²SCAN, and a calculation can end in one that is up to 0.1 eV per atom above the lowest.", "Beside the open 4f shell of trivalent Ce, Eu or Yb, the gap in r²SCAN usually opens at the 4f levels, and was 4 to 8 times too narrow in our tests on five oxides.", "The moment on Ce is the spin alone, without the orbital moment, which opposes the spin and is usually larger."], "caution": "Some of these results are doubtful; see the notes after them.", "structure": {"cell": {"a": 8.04, "c": 19.85}, "sites": [["Na", "3a", 0, 0, 0], ["Na", "9e", 0.5, 0, 0], ["Ce", "3b", 0, 0, 0.5], ["Dy", "9d", 0.5, 0, 0.5], ["S", "6c", 0, 0, 0.2424], ["S", "18h", 0.1621, 0.8379, 0.0898]], "relaxed_in": "r²SCAN", "starting_structure": "a calculated one from the Alexandria database"}, "values": {"magnetic_order_without_the_4f_moments_of_Dy": "ferromagnetic", "kind_of_order_is_decided_in_this_method": false, "net_moment_without_the_4f_moments_of_Dy_μB_per_formula_unit": 1.0, "magnetisation_without_the_4f_moments_of_Dy_T": 0.031, "site_moments_without_the_4f_moments_of_Dy_μB": {"Ce": 0.99}, "list_of_orders": [{"order": "spins opposed in 2/3 of the Ce–Ce pairs at 8.04 Å and 2/3 at 8.08 Å", "energy_meV_per_magnetic_atom": -3.7}, {"order": "spins opposed in 2/3 of the Ce–Ce pairs at 8.04 Å and 1/3 at 8.08 Å", "energy_meV_per_magnetic_atom": -0.2}, {"order": "spins opposed in none of the Ce–Ce pairs at 8.04 Å and all at 8.08 Å", "energy_meV_per_magnetic_atom": -0.1}, {"order": "parallel spins", "energy_meV_per_magnetic_atom": 0}]}, "ground_state": {"method": "r²SCAN", "program": "our DFT code", "energy_above_hull_meV_per_atom": 6}, "notes_on_the_results": {"notes": ["By their coarse meshes of k-points, the list's energies can be several meV off.", "The magnetic order is undecided, since the lowest states are too close to rank with confidence. One of them has opposed spins and no net moment, and the values are for another.", "No state is clearly lower than this one, of those found from five collinear starts. The list's distances and energies, per Ce, are from rougher runs with fewer k-points, on the structure relaxed from parallel spins. With the full k-points, and relaxed only where that promised a gain, the best other state lies 0.1 meV per Ce lower. That is so slight that parallel spins are shown by convention. The list leaves out the state without moments, which lies at +648."]}}